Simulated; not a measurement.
{"formula": "KPO2F2", "space_group": "Pnma", "property": "electronic permittivity and Born charges", "method": {"name": "HSE06 perturbation theory, with the ions held, on the structure from r²SCAN", "program": "dft", "known_error": "In our tests of HSE06 on 19 crystals without moments, the electronic permittivity was typically 2% from the measured one, and at worst 35% too low."}, "notes": ["The indices and the reflectance, at normal incidence, hold well below the gap and above the vibrations, and the polarisability is by Clausius and Mossotti's relation. A single permittivity is a mean over directions, and the single index and the reflectance follow from the mean electronic permittivity. The principal indices are listed lowest first, and the birefringence is their spread.", "Tensors have x along a and y in the plane of a and b, and a Born tensor is that of the atom at its site's listed position, with a row for each direction of the field. An element's sites are numbered in the structure's order.", "The structure's stability wasn't tested in HSE06.", "The remaining notes are on the crystal's structure and ground state.", "The gap in r²SCAN is typically 20 to 30% too narrow, by our tests."], "structure": {"cell": {"a": 7.803, "b": 6.218, "c": 7.624}, "sites": [["K", "4c", 0.145, 0.25, 0.1396], ["P", "4c", 0.1012, 0.25, 0.6902], ["O", "8d", 0.1039, 0.0419, 0.7834], ["F", "4c", 0.2492, 0.25, 0.5501], ["F", "4c", 0.4479, 0.25, 0.9442]], "relaxed_in": "r²SCAN", "starting_structure": "a measured one from the Crystallography Open Database"}, "values": {"electronic_permittivity": 1.98, "refractive_index": 1.41, "principal_refractive_indices": [1.396, 1.398, 1.431], "birefringence": 0.035, "reflectance_below_the_gap": 0.029, "electronic_polarisability_Å3_per_formula_unit": 5.45, "electronic_permittivity_tensor": [[1.95, 0, 0], [0, 2.05, 0], [0, 0, 1.95]], "born_charges_e": [{"site": "K", "mean": 1.21, "tensor": [[1.2, 0, -0.01], [0, 1.24, 0], [-0.05, 0, 1.17]]}, {"site": "P", "mean": 2.96, "tensor": [[2.8, 0, 0.05], [0, 3.14, 0], [0.02, 0, 2.95]]}, {"site": "O", "mean": -1.23, "tensor": [[-0.99, -0.01, 0.01], [-0.02, -1.62, 0.17], [0.03, 0.25, -1.1]]}, {"site": "F1", "mean": -0.84, "tensor": [[-0.96, 0, 0.49], [0, -0.59, 0], [0.43, 0, -0.97]]}, {"site": "F2", "mean": -0.86, "tensor": [[-1.07, 0, 0.55], [0, -0.56, 0], [0.47, 0, -0.96]]}]}, "ground_state": {"method": "r²SCAN", "program": "dft", "energy_above_hull_meV_per_atom": 4, "magnetic_order": "none"}, "run_times": {"this_property": ["HSE06 single point (24 atoms, 8 k-points): 7 s on 16 vCPUs (AMD EPYC).", "HSE06 DFPT permittivity and Born charges with their ground state (24 atoms, 8 k-points, further k-points of its own for the field's response): 74 s on 16 vCPUs (Intel Xeon).", "Together these used 22 vCPU-minutes."]}}